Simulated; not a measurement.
{"formula": "LaMnO4", "space_group": "P2_1/c", "property": "electronic permittivity and Born charges", "method": {"name": "HSE06 perturbation theory, with the ions held, on the structure from r²SCAN+U (U = 1.7 eV on Mn), in its magnetic order", "program": "dft", "known_error": "In our tests of HSE06 on 15 magnetic insulators, beside four in which it gave no value or didn't finish, the electronic permittivity was typically 6% from the measured one, and no crystal's mean error was much over 10%, except in two compounds of Eu, whose values were 20 and 51% too high."}, "notes": ["The indices and the reflectance, at normal incidence, hold well below the gap and above the vibrations, and the polarisability is by Clausius and Mossotti's relation. A single permittivity is a mean over directions, and the single index and the reflectance follow from the mean electronic permittivity. The principal indices are listed lowest first, and the birefringence is their spread.", "Tensors have x along a and y in the plane of a and b, and a Born tensor is that of the atom at its site's listed position, with a row for each direction of the field. An element's sites are numbered in the structure's order.", "The structure's stability wasn't tested in HSE06.", "The remaining notes are on the crystal's structure and ground state.", "In our tests on oxides, the gap in r²SCAN with a U missed measured ones by 0.5 eV on average, and was about as often too wide as too narrow.", "r²SCAN+U can choose the wrong magnetic order, or give one to a crystal that really has none."], "caution": "The crystal's structure or ground state is in some doubt; see the notes after the results.", "values": {"electronic_permittivity": 4.35, "refractive_index": 2.09, "principal_refractive_indices": [2.025, 2.032, 2.195], "birefringence": 0.17, "reflectance_below_the_gap": 0.124, "electronic_polarisability_Å3_per_formula_unit": 10.3, "electronic_permittivity_tensor": [[4.82, 0, 0.04], [0, 4.1, 0], [0.04, 0, 4.13]], "born_charges_e": [{"site": "La", "mean": 4.64, "tensor": [[4.91, 0.87, 0.01], [-0.06, 4.57, -0.14], [-0.07, -0.4, 4.43]]}, {"site": "Mn", "mean": 3.79, "tensor": [[4.67, -0.16, -0.03], [-0.05, 3.32, 0.1], [0.06, -0.01, 3.4]]}, {"site": "O1", "mean": -2.2, "tensor": [[-2.06, -0.96, -0.39], [-0.93, -2.56, -0.33], [-0.33, -0.25, -2.0]]}, {"site": "O2", "mean": -2.13, "tensor": [[-2.63, 0.72, 0.23], [0.91, -2.8, -0.27], [0.22, -0.48, -0.96]]}, {"site": "O3", "mean": -2.04, "tensor": [[-2.4, 0.56, 0.83], [0.32, -1.45, -0.71], [0.8, -0.57, -2.27]]}, {"site": "O4", "mean": -2.06, "tensor": [[-2.49, 0.21, -0.66], [0.28, -1.09, 0.67], [-0.69, 0.7, -2.6]]}]}, "structure": {"cell": {"a": 6.666, "b": 7.257, "c": 8.381, "beta": 125.89}, "sites": [["La", "4e", 0.1794, 0.1558, 0.2807], ["Mn", "4e", 0.311, 0.6645, 0.1988], ["O", "4e", 0.1043, 0.6598, 0.6102], ["O", "4e", 0.1821, 0.0015, 0.7525], ["O", "4e", 0.3423, 0.6105, 0.0185], ["O", "4e", 0.394, 0.218, 0.1209]], "relaxed_in": "r²SCAN+U (U = 1.7 eV on Mn)", "starting_structure": "a guess, made by putting other elements into another crystal's structure, and relaxing or resizing it with learned potentials"}, "ground_state": {"method": "r²SCAN+U", "program": "dft", "energy_above_hull_meV_per_atom": 61, "magnetic_order": "ferromagnetic", "kind_of_order_is_decided_in_this_method": false}, "notes_on_the_results": {"notes": ["The remaining notes are on the crystal's structure and ground state.", "The magnetic order is undecided, since the lowest states are too close to rank with confidence.", "The gap depends on the order: in r²SCAN+U and on the same k-points, another state, with opposed spins and no net moment, has a gap that is 0.28 eV wider."]}, "run_times": {"this_property": ["HSE06 single point (24 atoms, 16 k-points, spin-polarised): 9.2 min on 16 vCPUs (Intel Xeon).", "HSE06 DFPT permittivity and Born charges with their ground state (24 atoms, 16 k-points, further k-points of its own for the field's response, spin-polarised): 14 min on 32 vCPUs (Intel Xeon).", "Together these used 10 vCPU-hours."]}}